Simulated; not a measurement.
{"formula": "BaSn2Cl6", "space_group": "C2/m", "property": "relaxed structure and formation energy", "method": {"name": "r²SCAN+rVV10", "program": "dft", "known_error": "On layered crystals in our tests, it missed measured formation enthalpies by 0.08 eV per atom and volumes by 1.9% on average. Its competing phases and elements may have used any of our builds. Put on one zero, their energies agreed within 0.13 meV per atom in nine of ten, but about one magnetic run in fifty ended in another state."}, "notes": ["The values with spin–orbit coupling rest on a further run, with no atom moved. All the others leave it out.", "The hull is built from a list of measured and predicted phases of these elements, in the same method. Most of those were relaxed by a learned potential and then loosely by DFT, which in a few left the potential's cell as it was.", "A label such as Cl1 counts that element's sites, in the structure's order.", "The formation energy is relative to bcc Ba, grey Sn and Cl₂ molecules.", "Our list of phases has no other structure of this formula, so none was compared.", "The gap of a halide in r²SCAN+rVV10 is typically 25 to 35% too narrow, by our tests."], "caution": "Some of these results are doubtful; see the notes after them.", "structure": {"cell": {"a": 11.079, "b": 5.437, "c": 9.778, "beta": 114.28}, "sites": [["Ba", "2a", 0, 0, 0], ["Sn", "4i", 0.2201, 0, 0.6545], ["Cl", "4i", 0.0012, 0, 0.6789], ["Cl", "4i", 0.2889, 0, 0.293], ["Cl", "4i", 0.3329, 0, 0.9476]], "relaxed_in": "r²SCAN+rVV10", "before_relaxation": {"source": "a calculated one from the Alexandria database", "space_group": "C2/m", "cell": {"a": 13.492, "b": 5.566, "c": 9.928, "beta": 120.89}, "sites": [["Ba", "2a", 0, 0, 0], ["Sn", "4i", 0.198, 0, 0.6484], ["Cl", "4i", 0.0311, 0, 0.7051], ["Cl", "4i", 0.2533, 0, 0.319], ["Cl", "4i", 0.3552, 0, 0.9484]]}}, "values": {"formation_energy_eV_per_atom": -1.773, "energy_above_hull_meV_per_atom": 49, "cohesive_energy_eV_per_atom": 3.67, "band_gap_eV": 3.48, "gap_is_direct": true, "least_direct_gap_eV": 3.48, "density_g_per_cm3": 3.63, "volume_Å3_per_atom": 29.83, "magnetic_order": "none", "formation_energy_with_spin_orbit_eV_per_atom": -1.767, "band_gap_with_spin_orbit_eV": 3.42, "least_direct_gap_with_spin_orbit_eV": 3.42, "dimensions_of_bonding": 2, "is_polar": false, "nearest_neighbours_Å": {"Sn–Cl": 2.53, "Ba–Cl": 3.15}, "neighbours": {"Ba": "8 Cl (2 at 3.15, 4 at 3.21 and 2 at 3.30 Å) [2 more Cl at 3.93 Å]", "Sn": "5 Cl (4 at 2.53 to 2.78 and 1 at 3.17 Å)", "Cl1": "2 Sn at 2.53 and 3.17 Å and 1 Ba at 3.15 Å", "Cl2": "2 Sn at 2.78 Å (157° apart) and 1 Ba at 3.30 Å", "Cl3": "1 Sn at 2.61 Å and 2 Ba at 3.21 Å"}, "lowest_mixture_of_other_formulas": [{"formula": "SnCl2", "space_group": "Pnma", "share_of_atoms": 0.667, "formation_energy_eV_per_atom": -1.218, "structure_is_from": "the Materials Project"}, {"formula": "BaCl2", "space_group": "Pnma", "share_of_atoms": 0.333, "formation_energy_eV_per_atom": -3.03, "structure_is_from": "the Materials Project"}], "energy_above_that_mixture_meV_per_atom": 49}, "notes_on_the_results": {"notes": ["DFT reaches this structure both by itself and after a learned potential has taken the relaxation's first steps. No distortion of lower symmetry was looked for, except any that an order of spins or orbitals brings, so the crystal may be unstable against one.", "The crystal's relaxation moved far from the starting structure.", "Through its 8 Cl, Ba shares edges with 2 Ba and 4 Sn, and corners with 4 Sn. Through its 5 Cl, Sn shares edges with 2 Ba and 1 Sn, and corners with 2 Ba and 2 Sn (Sn–Cl–Sn 157°).", "The strongest bonds, judged by their lengths, form layers, and the shortest contact between those is Sn–Cl at 3.17 Å.", "No moments survive from a start with parallel spins.", "The band gap is direct, at a point near k = (0, 0.41, 0.49). The conduction bands are as low at a point near k = (0.02, 0.4, −0.31), to within 0.01 eV. Here k is in the reciprocal axes of the conventional cell."]}, "run_times": {"relaxation_and_ground_state": ["The learned potential PET-MAD, first guess at the structure, which DFT may not use (9 atoms): 11 s on 4 vCPUs (Intel Xeon).", "r²SCAN+rVV10 single point, 3 runs (9 atoms): from 4 s (24 k-points) to 10 s (30 k-points, spin-polarised) on 4 vCPUs, summing to 23 s.", "r²SCAN+rVV10 relaxation, 5 runs (9 atoms): from 5 s (24 k-points, 2 steps) to 24 s (30 k-points, 11 steps) on 4 vCPUs, summing to 61 s.", "r²SCAN+rVV10 single point with band energies, 3 runs (9 atoms, 50 k-points): from 6 s (bands at 30 k-points) to 16 s (bands at 78 k-points) on 4 vCPUs, summing to 29 s.", "r²SCAN+rVV10+SOC single point with band energies (9 atoms, 24 k-points, bands at 14 k-points): 13 s on 4 vCPUs (Intel Xeon 6975P-C).", "Together these used 9.1 vCPU-minutes."]}}